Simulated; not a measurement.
{"formula": "SrAgScF6", "space_group": "P-31c", "property": "band gap", "method": {"name": "HSE06, without phonons or spin–orbit coupling, but for the values that name the coupling", "program": "dft", "known_error": "In our tests on ten ionic halides to which it gave 4 to 6 eV, HSE06 was 1.1 to 2.6 eV narrower than the measured band gap."}, "structure": {"cell": {"a": 5.817, "c": 10.055}, "sites": [["Ag", "2c", "1/3", "2/3", 0.25], ["Sr", "2b", 0, 0, 0], ["Sc", "2d", "2/3", "1/3", 0.25], ["F", "12i", 0.0562, 0.3716, 0.6358]], "relaxed_in": "r²SCAN", "starting_structure": "a calculated one from the Alexandria database"}, "values": {"band_gap_eV": 5.25, "gap_type": "direct", "valence_top_at": "Γ", "conduction_bottom_at": "Γ", "least_direct_gap_eV": 5.25, "band_gap_with_spin_orbit_eV": 5.16}, "ground_state": {"method": "r²SCAN", "program": "dft", "energy_above_hull_meV_per_atom": 60, "band_gap_eV": 3.71, "magnetic_order": "none"}, "notes_on_the_results": {"notes": ["The gap with spin–orbit coupling is HSE06's, less the 0.09 eV that the coupling takes from the gap in r²SCAN on this structure."]}, "run_times": {"this_property": ["HSE06 single point (18 atoms, 32 k-points): 19 s on 16 vCPUs (AMD EPYC).", "r²SCAN+SOC single point with band energies (18 atoms, 48 k-points, with a search for the band edges over many further k-points): 14 s on 16 vCPUs (AMD EPYC).", "Together these used 8.8 vCPU-minutes.", "Of these, the runs added for a study of the band edges with spin–orbit coupling (methods run: r²SCAN+SOC) used 3.7 vCPU-minutes.", "A calculation may also rest on runs that weren't added for it."]}}